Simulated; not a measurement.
{"formula": "KNa3Cu2As2", "space_group": "Pm", "property": "spin–orbit splittings at the band edges", "method": {"name": "r²SCAN with spin–orbit coupling", "program": "dft", "known_error": "In our tests on 11 semiconductors with no atom heavier than tellurium, r²SCAN's split-off energies were typically 5% under the measured ones (in Carrier and Wei, arXiv:cond-mat/0403409), while its gaps are usually too narrow, and its spin splittings have had only one test against measurement (Sakano et al., arXiv:1205.3005)."}, "notes": ["The bands, and so the gap, were made self-consistent with spin–orbit coupling, with no atom moved.", "Coordinates of k are in the reciprocal axes of the conventional cell."], "values": {"r²SCAN_gap_without_the_coupling_eV": 0.82, "r²SCAN_gap_with_the_coupling_eV": 0.81, "valence_top_at": "zone-boundary point k = (0, 0, 0.5)", "conduction_bottom_at": "Γ", "valence_spin_splitting_meV": 0, "valence_spin_splitting_coefficient_α_eV_Å": 0.09, "conduction_spin_splitting_meV": 0, "conduction_spin_splitting_coefficient_α_eV_Å": 0.14}, "structure": {"cell": {"a": 5.634, "b": 5.35, "c": 6.162, "beta": 103.39}, "sites": [["K", "1a", 0, 0, 0], ["Na", "1a", 0.3632, 0, 0.6686], ["Na", "1b", 0.0921, 0.5, 0.3613], ["Na", "1b", 0.7348, 0.5, 0.6825], ["Cu", "2c", 0.556, 0.2532, 0.1878], ["As", "1a", 0.7969, 0, 0.4581], ["As", "1b", 0.3145, 0.5, 0.9133]], "relaxed_in": "r²SCAN", "starting_structure": "a calculated one from the Open Quantum Materials Database"}, "ground_state": {"method": "r²SCAN", "program": "dft", "energy_above_hull_meV_per_atom": 24, "magnetic_order": "none"}, "notes_on_the_results": {"notes": ["Without the coupling, neither edge is a threefold level that lies clear of the other bands, so no split-off energy is given.", "Spins at the valence edge: the band's two branches lie within 1 meV of each other. Near the zone-boundary point k = (0, 0, 0.5) they part by 2αk, with a linear coefficient α of 0.09 eV Å along [0 1 0] and next to nothing across it. The spins keep mostly to one axis, along [1 0 1]. Their component along it makes up 100% of their squared length, with each direction of k weighted by its splitting squared. Rashba's pattern makes up 49% of the spins' squared length, with the same weights.", "Spins at the conduction edge: the band's two branches lie within 1 meV of each other. Near Γ they part by 2αk, with a linear coefficient α of 0.14 eV Å along [0 1 0] and next to nothing across it. The spins keep mostly to one axis, along [3 0 −2]. Their component along it makes up 97% of their squared length, with each direction of k weighted by its splitting squared. Rashba's pattern makes up 53% of the spins' squared length, with the same weights.", "The remaining notes are on the crystal's structure and ground state.", "At its size, the gap in r²SCAN is typically 20 to 40% too narrow, by our tests, and can be under half the real one."]}, "run_times": {"this_property": ["r²SCAN+SOC single point with band energies (8 atoms, 90 k-points, with a search for the band edges over many further k-points): 22 s on 16 vCPUs (AMD EPYC)."]}}